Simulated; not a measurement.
{"formula": "GeTe2", "space_group": "I-42d", "property": "pair of antisites", "of": {"defect": "Ge and Te on each other's sites", "charge": 0}, "method": {"name": "r²SCAN+rVV10 supercell, relaxed in a fixed cell", "program": "dft", "known_error": "It wasn't checked against measurement; in our tests larger cells changed it by up to 0.52 eV, and may change it by more where the two atoms aren't neighbours or leave their sites."}, "notes": ["Only the neutral defect was calculated, though in a crystal with a gap a charged one may cost less.", "The values leave out spin–orbit coupling.", "The remaining notes are on the crystal's structure and ground state.", "With spin–orbit coupling a gap in r²SCAN+rVV10 is usually too narrow, so it needn't be nearer the real one than the gap without."], "caution": "Some of these results are doubtful; see the notes after them.", "structure": {"cell": {"a": 6.147, "c": 10.747}, "sites": [["Ge", "4a", 0, 0, 0], ["Te", "8d", 0.2611, 0.25, 0.125]], "relaxed_in": "r²SCAN+rVV10", "starting_structure": "a calculated one from the Alexandria database"}, "values": {"energy_to_exchange_two_nearby_atoms_eV": null}, "ground_state": {"method": "r²SCAN+rVV10", "program": "dft", "energy_above_hull_meV_per_atom": 25, "magnetic_order": "none"}, "notes_on_the_results": {"notes": ["Its energy isn't settled. Of the 35 atoms over 5.1 Å away, it moves 1 by more than the 0.5 Å that is allowed. The largest such move is Te's 0.56 Å, so the supercell may be too small for it, or the crystal unstable. In a supercell of 60 atoms that repeats every 12.4 Å, the calculation gave 1.60 eV for the exchange of Ge–Te (2.60 Å). A lone swap's energy in this crystal may be very different, so nothing here counts as a value. A learned potential (PET-OMat) gave DFT its first guess.", "The remaining notes are on the crystal's structure and ground state.", "In r²SCAN+rVV10, a gap as narrow as this crystal's is often half the real one, or less."]}, "run_times": {"this_property": ["The learned potential PET-OMat, relaxations of a supercell with an antisite pair (60 atoms, 1 defect position): 2.0 min on 16 vCPUs (AMD EPYC).", "r²SCAN+rVV10 relaxation in a fixed cell, 2 runs (60 atoms, 8 k-points): 1.8 min (11 steps) and 2.0 min (10 steps) on 16 vCPUs (AMD EPYC).", "r²SCAN+rVV10 relaxation in a fixed cell (60 atoms, 8 k-points, 8 steps): 6 s on one H100 GPU.", "r²SCAN+rVV10 single point, 4 runs (60 atoms): from 63 s to 1.7 min (both of those: 8 k-points, spin-polarised) on 16 vCPUs (AMD EPYC), summing to 5.6 min.", "r²SCAN+rVV10 single point (60 atoms, 8 k-points, spin-polarised): 5 s on one H100 GPU.", "r²SCAN+rVV10 single point, 2 runs (6 atoms): 17 s (80 k-points) and 2.0 min (270 k-points) on 4 vCPUs.", "Together these used 3.2 vCPU-hours and 11 s of an H100.", "Its runs, timed or not, include those on the perfect crystal."]}}